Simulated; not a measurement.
{"property": "formation energy and charge levels of a defect in a 2D semiconductor or insulator", "host": "monolayer ZrSe₂ (1T)", "formula": "ZrSe2", "defect": "F on a site of Se beside a vacancy on a site of Se in the same plane of atoms", "symbol": "F_Se–v_Se", "series": ["Atoms on a site of Se, beside a vacancy on a site of Se in the same plane of atoms, in monolayer ZrSe₂, with what is put in changing", "Monolayers with F on the site of an anion beside a vacancy on the site of an anion in the same plane of atoms, with the host changing"], "method": "Plane-wave PAW DFT in our DFT code, on a free-standing monolayer that repeats only in its plane, with no symmetry and no vibrations. r²SCAN+rVV10 made 58 rough relaxations in a cell of 36 sites at one k-point, from different sites, remade bonds, random moves and net spins, and from the lowest neutral shapes among 120 relaxations in a learned potential. The search had no starts from the learned potential PET-MAD. In 3,051 other cases its starts gave a neutral form over 0.1 eV (4% of a typical gap) below the other first starts' in 1.0%, and such a form of another defect in 2.4%. That test covered only neutral states. r²SCAN+rVV10 relaxed the lowest few at each charge in the main cell of 108 sites at Γ, and HSE06, which has no dispersion here, relaxed the lowest few of those, and each charge's shape at the next. r²SCAN+rVV10 also tried HSE06's lowest. rev-vdW-DF2 relaxed only r²SCAN+rVV10's lowest, or failing that HSE06's. Each of these three functionals has its own lattice, which is held. Forces were brought under 0.025 eV/Å. The charges from −2 to +2 were tried. The screened hybrid is a single point on HSE06's structure. It is r²SCAN with a share of exact exchange that follows the sheet's calculated screening, from 7% at short range to 100% at long range. Spin–orbit coupling is only in the values that name it, which are single points with any moment along the normal. Each listed charge's lowest state in the main cell was tested by our DFT code's search for lower electronic states. A charged cell is corrected to a lone defect by our own form of the dielectric-slab correction (after Komsa and others, Phys. Rev. X 4, 031044), with r²SCAN+rVV10's static polarisabilities and the far atoms' potentials. VASP 6.6.1 repeated r²SCAN+rVV10's structures as single points.", "lab_check_and_known_error": "This kind missed its lab check for levels, sites and ionisation energies, and passed it for the type of doping. The levels were measured by tunnelling in Mo and W dichalcogenides on substrates, while these sheets are free, and are themselves uncertain by 0.1 to 0.35 eV. With spin–orbit shifts added, HSE06's one-electron levels missed 21 measured depths by 0.30 eV on average (14% of the gap, against a mark of 10%), mostly by being shallower, and ordered 87% of clearly different pairs rightly. Its charge transition levels missed 12 by 0.29 eV (15%), the screened hybrid's by 0.27 (14%), and both ordered only 55% rightly. HSE06 had the measured type of doping in 24 of 26 cases, and the site, shape or spin in 10 of 14, some of them measured on thicker crystals, and two hosts' ionisation energies missed by 3% on average. Before doubtful measurements were set aside those were 25 of 29, 10 of 15 and, for three hosts, 6%. No formation energy was checked against a measurement. In r²SCAN+rVV10, and mostly in Mo and W dichalcogenides, a cell about twice as large moved formation energies and levels by 0.02 eV on average (under 1% of the mean energy or gap), though a shallow carrier's can move by 0.2. In that functional VASP repeated 49 formation energies to 0.02 eV on average (0.7% of their mean size), and 99 levels to under 0.01 eV (0.3% of the gap). In 59 cases from across this kind, a search with three times the starts found an HSE06 state that was over 0.1 eV lower (4% of a typical gap) at 10 of 195 charges, by up to 0.85 eV, though at none in a Mo or W dichalcogenide.", "definitions": "A defect counts as named while its guests stay near their sites and no other atom leaves its own by most of a bond. Other defects of the same atoms, such as swaps, weren't searched in full. Charge transition levels are thermodynamic, between the lowest shapes and spins found at each charge, and include the weakly screened energy of charging a sheet in vacuum. Of the band gaps, only the screened hybrid's and G₀W₀'s have that energy too, so a level just beyond another method's edge (a negative depth) can be inside a free sheet's gap. The screened hybrid's depths can be a few tenths of an eV too large, as its gap is mostly wider than G₀W₀'s and lacks spin–orbit coupling. A substrate or a dielectric would narrow the gap, and make donors and acceptors shallower. A carrier spreads over the cell if its mean weight on the outer half of the atoms is over 60% of that on all. A charge that is only such a carrier isn't counted, and a method that doesn't hold a charge has no value for its levels. A defect that is positive at mid-gap acts as a donor, and one that is negative as an acceptor, while a neutral one may still be a deep trap. There two charges are given where a level lies within 0.1 eV, and a neutral defect's spread carrier counts as given up. The screening length is 2π times the in-plane polarisability. One-electron levels are Kohn–Sham eigenvalues above that method's valence band, aligned by the far atoms with no charge correction. They're among the ten bands on either side of the last filled one, less those that spread over the cell. Without spin or spin–orbit coupling each holds two electrons. HSE06's solid reservoirs have r²SCAN+rVV10's cells, which are scaled to its own minimum unless they hold layers, chains or molecules. In a limit that is rich in one of the host's elements, the monolayer sets the other's, and no further compound is considered. A method in which the monolayer is unstable against its elements has no such limits. Heights count from the bent sheet, and nearest atoms are in Å from the defect's middle, with z along the normal. Moments are Hirshfeld's. A small v is a vacancy.", "notes": ["F_Se–v_Se(+1) has another spin within 0.05 eV in HSE06, so its spin is undecided.", "F_Se–v_Se(0) has a spin that may depend on the cell and its k-point, since carriers spread over the cell.", "F_Se–v_Se(0) ended with other moments in r²SCAN+rVV10 with spin–orbit coupling than it started with.", "At the charge -1, r²SCAN+rVV10 didn't hold a further electron at the defect.", "At the charge -2, r²SCAN+rVV10 didn't hold a further electron at the defect.", "The charge +3 wasn't tried, and may be stable too."], "host_values": {"lattice_constants_Å": {"HSE06": [3.792], "r²SCAN+rVV10": [3.793], "rev-vdW-DF2": [3.777]}, "bonds_in_HSE06_Å": {"Zr–Se": [2.69]}, "band_gap_eV": {"HSE06": 1.21, "screened hybrid": 1.82, "r²SCAN+rVV10": 0.84, "rev-vdW-DF2": 0.46, "r²SCAN+rVV10 with spin–orbit coupling": 0.69, "G₀W₀ from r²SCAN, on HSE06's structure": 1.74}, "valence_band_from_the_vacuum_eV": {"HSE06": -6.18, "screened hybrid": -6.5, "r²SCAN+rVV10": -5.99, "rev-vdW-DF2": -5.76, "r²SCAN+rVV10 with spin–orbit coupling": -5.83}, "static_screening_length_in_r²SCAN+rVV10_Å": 169.1, "carriers_trapped_by_the_perfect_sheet": {"about": "In the same cells and methods, the sheet with no defect was searched for a pair of holes or of electrons that traps itself, from joined atoms and broken bonds, and in HSE06 for a single carrier, from a few distortions. A positive depth means that they are lower trapped than in the band, and a negative one that the state is metastable. No barrier to trapping was calculated, and none of this was checked against a measurement.", "states": [{"carriers": "two holes", "structure_in_HSE06": "Of the host's atoms, these have drawn together: Se–Se from 3.79 to 2.39 Å. Of the host's atoms, these have drawn apart: Se–Zr from 2.69 to 3.69 Å (×2). The sheet bends by 0.3 Å across the cell.", "transition": "(+2/0)", "above_the_valence_band_eV": {"HSE06": -0.48, "screened hybrid": -0.25, "r²SCAN+rVV10": -0.73}}]}, "formation_energy_eV_per_formula_unit": {"HSE06": -4.71, "r²SCAN+rVV10": -4.49, "rev-vdW-DF2": -3.9}}, "formation_energy_when_neutral_eV": {"caution": "Some of these results are doubtful; see the notes after them.", "from F₂ gas and solid Se (P3_121)": {"HSE06": 0.81, "r²SCAN+rVV10": 0.4, "rev-vdW-DF2": -0.36, "r²SCAN+rVV10 in VASP": 0.37}, "on the two limits": "They are lower bounds, since a guest's own compounds with the host's elements may form first, which can raise them by several eV.", "Zr-rich, with F from F₂ gas": {"HSE06": -3.9, "r²SCAN+rVV10": -4.09, "rev-vdW-DF2": -4.26}, "Se-rich, with F from F₂ gas": {"HSE06": 0.81, "r²SCAN+rVV10": 0.4, "rev-vdW-DF2": -0.36}, "notes_on_the_results": {"caution": ["A carrier spreads over the cell, so this value depends on the cell's size. In r²SCAN+rVV10 it moves by +0.37 eV from Γ to the zone's boundary."]}}, "energy_to_part_it_into_its_two_neutral_defects_eV": {"HSE06": -0.1, "r²SCAN+rVV10": -0.15, "rev-vdW-DF2": -0.14}, "charge_with_the_Fermi_level_at_mid_gap": {"HSE06": "+2", "screened hybrid": "+2", "r²SCAN+rVV10": "+2 or +1", "rev-vdW-DF2": "+1"}, "charges_stable_within_the_gap": {"HSE06": [2, 1, 0], "screened hybrid": [2, 1, 0]}, "charge_transition_levels": [{"transition": "(+2/+1)", "caution": "Some of these results are doubtful; see the notes after them.", "from_the_vacuum_eV": {"HSE06": -5.39, "screened hybrid": -5.41, "r²SCAN+rVV10": -5.53, "rev-vdW-DF2": -5.68, "r²SCAN+rVV10 with spin–orbit coupling": -5.52, "r²SCAN+rVV10 in VASP": -5.52}, "above_the_valence_band_eV": {"HSE06": 0.79, "screened hybrid": 1.08, "r²SCAN+rVV10": 0.46, "rev-vdW-DF2": 0.08, "r²SCAN+rVV10 with spin–orbit coupling": 0.31}, "below_the_conduction_band_eV": {"HSE06": 0.42, "screened hybrid": 0.74, "r²SCAN+rVV10": 0.38, "rev-vdW-DF2": 0.37, "r²SCAN+rVV10 with spin–orbit coupling": 0.38}, "notes_on_the_results": {"caution": ["A carrier spreads over the cell, so this is a shallow, band-like level whose depth is mostly set by the cell's size, above all in the screened hybrid. In r²SCAN+rVV10 it moves by +0.01 eV from Γ to the zone's boundary."]}}, {"transition": "(+1/0)", "caution": "Some of these results are doubtful; see the notes after them.", "from_the_vacuum_eV": {"HSE06": -5.16, "screened hybrid": -5.19, "r²SCAN+rVV10": -5.29, "rev-vdW-DF2": -5.44, "r²SCAN+rVV10 with spin–orbit coupling": -5.29, "r²SCAN+rVV10 in VASP": -5.29}, "above_the_valence_band_eV": {"HSE06": 1.02, "screened hybrid": 1.3, "r²SCAN+rVV10": 0.7, "rev-vdW-DF2": 0.32, "r²SCAN+rVV10 with spin–orbit coupling": 0.54}, "below_the_conduction_band_eV": {"HSE06": 0.19, "screened hybrid": 0.52, "r²SCAN+rVV10": 0.14, "rev-vdW-DF2": 0.14, "r²SCAN+rVV10 with spin–orbit coupling": 0.15}, "notes_on_the_results": {"caution": ["A carrier spreads over the cell, so this is a shallow, band-like level whose depth is mostly set by the cell's size, above all in the screened hybrid. In r²SCAN+rVV10 it moves by +0.07 eV from Γ to the zone's boundary."]}}], "agreement_of_the_methods": "HSE06, r²SCAN+rVV10 and rev-vdW-DF2 disagree on the sign of the formation energy from the elements, and span 1.17 eV, or 144% of the largest. HSE06, screened hybrid, r²SCAN+rVV10 and rev-vdW-DF2 disagree on its charge at mid-gap, though a level lies close to there. From the vacuum, the 4 functionals' (+2/+1) levels span 0.29 eV, or 24% of HSE06's gap. From the vacuum, the 4 functionals' (+1/0) levels span 0.28 eV, or 23% of HSE06's gap.", "states": [{"charge": 2, "method": "HSE06", "net_spin_μB": 1, "structure": "One F lies 0.83 Å inwards and 0.49 Å sideways from a site of Se, with 2 Zr at 2.14 and 2.19 Å. From it, that site's other neighbours are 1 Zr at 3.12 Å. A site of Se is empty, and around it Zr–Zr is 4.39, 4.43 and 4.55 Å, against 3.79 Å in the perfect sheet. The two sites are 3.79 Å apart, in one plane of atoms. The sheet bends by 0.3 Å across the cell.", "Bader_charges_e": ["F -0.82"], "electrons_spread_over_the_cell": 1, "one_electron_levels_in_the_gap_eV": {"HSE06": [], "r²SCAN+rVV10 with spin–orbit coupling": []}, "charge_correction_eV": 1.68, "nearest_atoms": ["F 0.75 -1.78 0.48", "Zr -0.83 -0.87 -0.64", "Zr 1.14 -3.82 -0.22", "Zr 3.31 -0.28 -0.47", "Se -0.88 -2.92 -2.03", "Zr -2.94 3.03 -0.51", "Zr 1.46 3.06 -0.47", "Se 1.07 0.69 -1.65", "Se 3.01 -2.60 -1.76", "Se -2.48 -1.47 1.24", "Se -0.74 -4.72 1.41", "Se -4.41 1.80 1.29", "Se -2.64 4.92 1.30", "Se 4.82 -1.43 1.33", "Se 2.98 -4.69 1.41", "Se 1.15 4.93 1.32", "Se 2.99 1.74 1.24", "Se -0.73 3.90 -1.73", "Se -2.61 0.68 -1.79", "Zr -2.77 -3.85 -0.16"]}, {"charge": 1, "method": "HSE06", "net_spin_μB": 2, "structure": "One F lies 0.83 Å inwards and 0.51 Å sideways from a site of Se, with 2 Zr at 2.13 and 2.19 Å. From it, that site's other neighbours are 1 Zr at 3.14 Å. A site of Se is empty, and around it Zr–Zr is 4.39, 4.43 and 4.56 Å, against 3.79 Å in the perfect sheet. The two sites are 3.80 Å apart, in one plane of atoms. The sheet bends by 0.3 Å across the cell.", "largest_moments_μB": ["Zr 0.08", "Zr 0.08", "Zr 0.08", "Zr 0.07", "Zr 0.06", "Zr 0.06", "Zr 0.06"], "Bader_charges_e": ["F -0.82"], "electrons_spread_over_the_cell": 2, "one_electron_levels_in_the_gap_eV": {"HSE06": [], "r²SCAN+rVV10 with spin–orbit coupling": []}, "charge_correction_eV": 0.46, "nearest_atoms": ["F 0.74 -1.79 0.51", "Zr -0.83 -0.87 -0.61", "Zr 1.13 -3.82 -0.21", "Zr 3.32 -0.27 -0.43", "Se -0.87 -2.92 -2.01", "Zr 1.47 3.08 -0.43", "Zr -2.93 3.03 -0.49", "Se 1.07 0.69 -1.60", "Se 3.02 -2.58 -1.72", "Se -2.48 -1.47 1.27", "Se -0.74 -4.73 1.42", "Se -4.40 1.81 1.31", "Se -2.63 4.93 1.31", "Se 4.84 -1.42 1.36", "Se 2.98 -4.69 1.42", "Se 1.16 4.95 1.35", "Se 3.00 1.76 1.27", "Se -0.72 3.90 -1.70", "Se -2.60 0.68 -1.77", "Zr -2.76 -3.86 -0.14"], "next_states_found": [{"higher_by_eV": {"HSE06": 0.01}, "net_spin_μB": 0, "structure": "One F lies 0.83 Å inwards and 0.49 Å sideways from a site of Se, with 2 Zr at 2.13 and 2.19 Å. From it, that site's other neighbours are 1 Zr at 3.12 Å. A site of Se is empty, and around it Zr–Zr is 4.41, 4.44 and 4.56 Å, against 3.79 Å in the perfect sheet. The two sites are 3.80 Å apart, in one plane of atoms. The sheet bends by 0.3 Å across the cell."}]}, {"charge": 0, "method": "HSE06", "net_spin_μB": 1, "structure": "One F lies 0.81 Å inwards and 0.54 Å sideways from a site of Se, with 2 Zr at 2.14 and 2.18 Å. From it, that site's other neighbours are 1 Zr at 3.18 Å. A site of Se is empty, and around it Zr–Zr is 4.42 (×2) and 4.60 Å, against 3.79 Å in the perfect sheet. The two sites are 3.80 Å apart, in one plane of atoms. The sheet bends by 0.3 Å across the cell.", "largest_moments_μB": ["Zr 0.17", "Zr 0.14", "Zr 0.12", "Zr -0.10", "Zr -0.09", "Zr 0.08", "Zr 0.07"], "Bader_charges_e": ["F -0.82"], "electrons_spread_over_the_cell": 3, "one_electron_levels_in_the_gap_eV": {"HSE06": [], "r²SCAN+rVV10 with spin–orbit coupling": []}, "nearest_atoms": ["F 0.73 -1.80 0.53", "Zr -0.84 -0.87 -0.59", "Zr 1.13 -3.81 -0.21", "Zr 3.34 -0.24 -0.41", "Se -0.86 -2.91 -2.01", "Zr -2.92 3.03 -0.46", "Zr 1.49 3.09 -0.41", "Se 1.08 0.70 -1.56", "Se 3.02 -2.56 -1.71", "Se -2.49 -1.48 1.28", "Se -0.74 -4.74 1.42", "Se -2.62 4.94 1.33", "Se -4.40 1.81 1.32", "Se 2.99 -4.69 1.42", "Se 4.85 -1.42 1.37", "Se 1.18 4.97 1.37", "Se 3.03 1.77 1.29", "Se -0.71 3.90 -1.68", "Se -2.60 0.69 -1.76", "Zr -2.76 -3.87 -0.15"]}], "lowest_neutral_shapes_of_the_search": [{"method": "r²SCAN+rVV10, roughly, in the small cell", "above_the_lowest_eV": 0.0, "net_spin_μB": 1, "structure": "One F lies 0.79 Å inwards and 0.53 Å sideways from a site of Se, with 2 Zr at 2.16 and 2.18 Å. From it, that site's other neighbours are 1 Zr at 3.10 Å. A site of Se is empty, and around it Zr–Zr is 4.40, 4.44 and 4.59 Å, against 3.79 Å in the perfect sheet. The two sites are 3.79 Å apart, in one plane of atoms."}, {"method": "r²SCAN+rVV10, roughly, in the small cell", "above_the_lowest_eV": 0.54, "net_spin_μB": 1, "structure": "One Se lies 1.56 Å from the sheet's middle plane, in a hollow, with 3 Zr at 2.66 and 2.79 (×2) Å. One F lies 0.85 Å inwards and 0.35 Å sideways from a site of Se, with 3 Zr at 2.24 and 2.32 (×2) Å. A site of Se is empty, and around it Zr–Zr is 3.77, 4.17 and 4.31 Å, against 3.79 Å in the perfect sheet. A site of Se is empty, and around it Zr–Zr is 3.80, 4.20 and 4.35 Å, against 3.79 Å in the perfect sheet. Of the host's atoms, these have drawn together: Zr–Zr from 3.79 to 3.43 Å."}], "run_times": ["r²SCAN+rVV10 single point in our DFT code (36 atoms): 15 s on 4 vCPUs (AMD EPYC).", "r²SCAN+rVV10 rough relaxations of the search, up to eight in turn, in our DFT code, 12 runs (35 atoms): 177 to 1,318 s each on 4 vCPUs (AMD EPYC 9755).", "relaxations with a learned potential, and not DFT (35 atoms): 6 s on one shared H100.", "r²SCAN+rVV10 single point in our DFT code, 5 runs (107 to 108 atoms): 99 to 397 s each on 16 vCPUs (AMD EPYC, AMD EPYC 9755).", "r²SCAN+rVV10 relaxation in our DFT code, 7 runs (107 atoms): 253 to 1,103 s each on 16 vCPUs (AMD EPYC 9755).", "HSE06 single point in our DFT code (108 atoms): 17 s on one H200.", "HSE06 relaxation in our DFT code, 5 runs (107 atoms): 26 to 73 s each on one H100.", "HSE06 search for a lower electronic state in our DFT code, 4 runs (107 atoms): 64 to 236 s each on one H100.", "r²SCAN+rVV10 search for a lower electronic state in our DFT code, 4 runs (107 atoms): 907 to 2,523 s each on 16 vCPUs (AMD EPYC 9755).", "screened hybrid single point in our DFT code (108 atoms): 40 s on one H200.", "screened hybrid single point with a search for a lower electronic state in our DFT code, 3 runs (107 atoms): 205 to 403 s each on one H100.", "rev-vdW-DF2 single point in our DFT code (108 atoms): 76 s on 16 vCPUs (AMD EPYC).", "rev-vdW-DF2 relaxation with a search for a lower electronic state in our DFT code, 3 runs (107 atoms): 568 to 929 s each on 16 vCPUs (AMD EPYC 9755).", "r²SCAN+rVV10 spin–orbit single point in our DFT code (108 atoms): 14 s on one H200.", "r²SCAN+rVV10 spin–orbit single point with a search for a lower electronic state in our DFT code, 3 runs (107 atoms): 57 to 155 s each on one H100."]}